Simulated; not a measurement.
{"formula": "ScMnPdPt", "space_group": "F-43m", "property": "magnetic ground state among collinear orders", "method": {"name": "r²SCAN", "program": "dft", "known_error": "On metals of V to Ni other than oxides and halides in our tests, it told rightly whether a magnet has a net moment or is an antiferromagnet in 82 of 96, made strong magnets' net moments 14% too large on average, and gave moments to 13 of 22 that have no magnetic order. Its competing phases and elements may have used any of our builds. Put on one zero, their energies agreed within 0.13 meV per atom in nine of ten, but about one magnetic run in fifty ended in another state."}, "notes": ["The moments are spins alone, and a site's is that within a sphere whose radius is about 0.4 of its atom's shortest bond.", "The values with spin–orbit coupling rest on a further run, with no atom moved and the spins started along c. All the others leave it out.", "Moments that are too large can reverse the polarisation's sign, as they do in iron.", "In our tests r²SCAN made most magnetic metals' net moments too large, a few by over half. A weak moment can be several times too large, and even a large one may not be real."], "caution": "Some of these results are doubtful; see the notes after them.", "structure": {"cell": {"a": 6.397}, "sites": [["Sc", "4a", 0, 0, 0], ["Mn", "4b", 0.5, 0.5, 0.5], ["Pd", "4c", 0.25, 0.25, 0.25], ["Pt", "4d", 0.75, 0.75, 0.75]], "relaxed_in": "r²SCAN", "starting_structure": "a calculated one from the Alexandria database"}, "values": {"magnetic_order": "ferromagnetic", "kind_of_order_is_decided_in_this_method": true, "net_moment_μB_per_formula_unit": 4.61, "magnetisation_T": 0.82, "site_moments_μB": {"Mn": 4.22, "Pd": 0.14, "Pt": 0.19}, "spin_polarisation_at_fermi_level_percent": -7, "with_spin_orbit": {"sizes_of_spin_moments_μB": {"Mn": 4.22, "Pt": 0.19}, "net_spin_moment_μB_per_formula_unit": 4.61}, "without_it_on_the_same_k_points": {"sizes_of_spin_moments_μB": {"Mn": 4.23, "Pt": 0.19}, "net_spin_moment_μB_per_formula_unit": 4.62}, "list_of_orders": [{"order": "parallel spins", "energy_meV_per_magnetic_atom": 0}, {"order": "spins opposed in 2/3 of the Mn–Mn pairs at 4.52 Å and none at 6.40 Å", "energy_meV_per_magnetic_atom": 8.1}, {"order": "spins opposed in 1/3 of the Mn–Mn pairs at 4.52 Å and 1/3 at 6.40 Å", "energy_meV_per_magnetic_atom": 8.3}, {"order": "spins opposed in 2/3 of the Mn–Mn pairs at 4.52 Å and 1/3 at 6.40 Å", "energy_meV_per_magnetic_atom": 25}]}, "ground_state": {"method": "r²SCAN", "program": "dft", "energy_above_hull_meV_per_atom": 45}, "notes_on_the_results": {"notes": ["By their coarse meshes of k-points, the list's energies can be several meV off.", "The polarisation is averaged over about 0.1 eV, and is negative since it favours the minority spin.", "This is the lowest state found from five collinear starts. The list's distances and energies, per Mn, are from rougher runs with fewer k-points, on the structure relaxed from parallel spins. With the full k-points, and relaxed only where that promised a gain, the best other state of short period lies 15.8 meV per Mn higher. An order that turns over less often, as with two layers up and two down, or unevenly, as with one spin in four, lies closer to parallel spins, at +12.5 meV per Mn with the full k-points, but isn't counted as the best other state. The list leaves out further states, from +35 up."]}}